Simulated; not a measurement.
{"formula": "Na14Cd2O9", "space_group": "P-3", "property": "point defect", "of": {"defect": "Tb on Na's site", "site": ["Na", "6g", 0.0411, 0.3583, 0.0922]}, "method": {"name": "HSE06 supercell at one k-point, with the atoms held where r²SCAN left them after a search in PBEsol, and corrected for its size, with the 4f electrons of Tb held in the core, as many as Tb³⁺ has", "program": "VASP 6.6.1, with our DFT code for the band gap and the permittivities, and pydefect 0.10.1 for the correction", "known_error": "This sort of defect wasn't checked systematically, but donors' levels deeper than 0.1 eV were 0.3 eV from measured ones on average, and anion vacancies' 0.5 eV; any level at which the 4f shell of Tb gains or loses an electron is missing, and so is any charge that needs one."}, "notes": ["Charges from +2 to 0 were calculated, in a supercell of 75 atoms whose images lie 11.5 Å apart. There, at one mean-value k-point, away from Γ, VASP relaxed twelve defect structures with PBEsol, and then, with r²SCAN, the best at each charge that the defect held. A relaxation stops, often at its first step in the second functional, once it is predicted to gain under 4 meV more in the first or 8 meV in the second, and that gain is counted. One that runs out of steps may have up to 50 meV left. The size correction (after Kumagai and Oba) uses a static permittivity of 6.6 to 7.7 by axis. Of three sites it is on the one that is lowest at a charge of +2, by 0.23 and 0.31 eV in PBEsol. Its other charges were started only there, and on another site its levels may differ.", "The 4f electrons of Tb are held in the core, so any band edge, level or trapping that they would bring is left out.", "Only the nearest neighbours are listed, so longer bonds may be left out.", "The remaining notes are on the crystal's structure and ground state.", "The gap of an oxide of Zn, Cd, In or tetravalent Sn in r²SCAN is often half the real one."], "caution": "Some of these results are doubtful; see the notes after them.", "values": {"host_band_gap_eV": 2.89, "stable_charges": null, "transition_levels": [{"charges": "+2/+1", "above_valence_band_eV": null, "below_conduction_band_eV": null}, {"charges": "+1/0", "above_valence_band_eV": null, "below_conduction_band_eV": null}]}, "structure": {"cell": {"a": 6.728, "c": 9.374}, "sites": [["Na", "2c", 0, 0, 0.2539], ["Na", "6g", 0.0411, 0.3583, 0.0922], ["Na", "6g", 0.0609, 0.6867, 0.4094], ["Cd", "2d", "1/3", "2/3", 0.7403], ["O", "1a", 0, 0, 0], ["O", "2d", "1/3", "2/3", 0.9753], ["O", "6g", 0.0388, 0.6947, 0.6598]], "relaxed_in": "r²SCAN", "starting_structure": "a calculated one from the Materials Project"}, "ground_state": {"method": "r²SCAN", "program": "our DFT code", "energy_above_hull_meV_per_atom": 2, "magnetic_order": "none"}, "notes_on_the_results": {"notes": ["VASP then ran HSE06 on two of the defect's structures and on the perfect cell, with the atoms held. Those are the states that were stable in r²SCAN or might become so, and the hybrid hasn't tested any other charge. The valence-band top is the perfect cell's highest level, moved by r²SCAN's step from its k-point to the true top, and the gap of 2.9 eV is HSE06's by our DFT code.", "As the Fermi level rises through the gap, the defect's charge seems to go from +2 to +1, then 0. (+2/+1) isn't settled: at a charge of +1, no state was found that holds its electron, but with a calculated band mass of 0.36 free-electron masses that would be bound too tightly for a hydrogen-like model. (+1/0) isn't settled: at a charge of +1, no state was found that holds its electron, but with a calculated band mass of 0.36 free-electron masses that would be bound too tightly for a hydrogen-like model. It isn't known whether the defect can turn negative.", "Counting from the valence-band top, the study from r²SCAN's energies, in the same gap, has (+2/+1) not settled; (+1/0) not settled. Not all of that study's levels are settled.", "At a charge of +2, it has 4 O at 2.17 to 2.21 Å, where Na had 4 O at 2.30 to 2.52 Å and 1 Na at 2.74 Å (of which 1 Na is now 2.99 Å away).", "In HSE06 some of the charge is in a band at a charge of +1, so that state is left out.", "These further numbers aren't settled. A state at a charge of +1 isn't counted, since some of the charge is in a band. If it is counted, then by HSE06's own states, at +2 and +1, (+2/+1) lies 0.39 eV below the conduction-band bottom. The energy of so spread an electron depends on the cell. At its one k-point, the perfect crystal's lowest empty level lies 0.61 eV above the conduction-band bottom, and the electron gains up to 0.12 eV by exchange with itself.", "HSE06 often makes so wide a gap too narrow, by a few tenths of an eV or, in the widest, by over 2 eV, so levels may lie further from one edge or both than is given, and one just inside the true gap may be missed."]}, "run_times": {"this_property": ["Our DFT code, r²SCAN single point (25 atoms, 24 k-points): 13 s on 4 vCPUs (AMD EPYC).", "Our DFT code, HSE06 single point (25 atoms, 24 k-points): 55 s on 16 vCPUs (AMD EPYC).", "Our DFT code, r²SCAN single point with band energies (25 atoms, 48 k-points, bands at 4 k-points): 16 s on 4 vCPUs (AMD EPYC).", "Our DFT code, r²SCAN DFPT Γ-point phonons, permittivity and Born charges with their ground state (25 atoms, 48 k-points, further k-points of its own for the field's response): 73 s on 16 vCPUs (AMD EPYC).", "pydefect, finite-size charge corrections, 10 runs: 2 to 3 s each on 4 vCPUs, summing to 26 s.", "Its runs, timed or not, include those on the perfect crystal, and the semilocal search for the defect's structures."]}}